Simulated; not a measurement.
{"step": "Sc(C2H5)Br2* + H* → ScBr2* + C2H6*", "face": "Al₃Sc(111)", "about": "Part of a network of reactions for the thermal atomic layer deposition of Al3Sc on itself. The slab was cut from the crystal at rev-vdW-DF2's lattice (a = 4.094 Å), and is 7.3 Å thick, with its lowest 50% of atoms held and Al and Sc outermost. In rev-vdW-DF2 it had the lowest surface energy of 9 endings of 5 low-index faces that aren't polar, each in its smallest cell, at chemical potentials midway between those of the film's equilibria with its two neighbouring solids. In rev-vdW-DF2's tests of this slab with Cl, CO and an adatom, a finer k-mesh than the energies' moved an energy of adsorption by up to 0.03 eV (2.3%), a wider cell (where the site was the same) by 0.04 eV (2.8%), and more held layers by 0.11 eV (7.6%), where the percentages are of those energies' mean size.", "method": "Plane-wave PAW DFT in our DFT code. rev-vdW-DF2 made the structures and vibrations, from starts that learned potentials proposed, and r²SCAN+rVV10, optB88-vdW and RPBE are single points on those structures. optB88-vdW is close kin to rev-vdW-DF2, so their agreement shows little, and RPBE has no dispersion, so it binds large fragments too weakly. A star marks what is adsorbed. Each fragment is alone in its cell on a clean face, where a film that grows is crowded and rough. Energies are electronic, with no zero-point energy unless they say so. The slab is Al48Sc16, with its lowest 32 atoms held, in a cell of 1.16 nm² by 25 Å, with a dipole correction. Its k-mesh is 2×2 shifted for structures and 3×3 shifted for energies, which are extrapolated from a Gaussian smearing of 0.2 eV. Each energy had a search for lower electronic states. rev-vdW-DF2's also tested for a magnet, and the other methods have spin only where it found one. Wavenumbers are with the slab held still, so by the reduced mass the stretch of a bond to one of its atoms is too low, by up to about half where that atom is much the lighter. Reactants and products are each at their lowest found, and apart, from runs that aren't among those timed here. Atoms count as bonded within 1.22 times the sum of their covalent radii plus 0.1 Å, and hollows of different stacking aren't told apart.", "search": "The learned potential PET-MAD began 18 scans and 40 guesses with the bonds half made, and refined the lowest, which it also tried at 24 other places. Another learned potential climbed from 32 copies of the lowest tops. DFT tried 3 of the lowest paths, and a lower one may exist. Moves between sites and conformers are taken to be faster than the step. One calculator jumped between all these structures, which is the likely cause of any warning on its trajectory's energy.", "known_errors": ["Against 15 barriers of small molecules on Ru, Rh, Ir and NiAl, derived from measurements (three are those of functionals that match molecular beams, one of them RPBE), the mean absolute error was 0.41 eV (46% of the mean size) in rev-vdW-DF2, 0.50 (55%) in r²SCAN+rVV10, 0.35 (39%) in optB88-vdW and 0.16 (18%) in RPBE. On average rev-vdW-DF2 put the 7 from the gas 0.56 eV (77%) too low, the 5 splittings on the surface 0.29 eV (31%) too low and the 3 recombinations 0.28 eV (22%) too high. In rev-vdW-DF2, 29 differences between them of over 0.2 eV (0.87 on average) were 58% off, and 86% had the right sign. So rev-vdW-DF2 missed our pass mark (0.2 eV and 25%, with differences under 50% off and 85% right in sign). RPBE met it. Trends between faces are barely tested. No measured case had a halogen, a precursor or a large ligand, or was on Mo or a silicide.", "In all 26 whole reactions that were checked against tabulated enthalpies (of metal halides, carbonyls and RuO₄), all four methods put the way from the gaseous precursor to the film too far uphill, by a mean 1.6 to 1.9 eV a molecule (47% to 57% of the mean size). Their spread doesn't show this error, and how it's shared among the steps is unknown.", "A random 162 steps were searched again on PET-MAD alone, about three times as hard and from another seed. In rev-vdW-DF2 its top was over 0.1 eV lower (about 14% of a typical barrier) in 24, and that much higher in 11. Only 10 of the lower ones were converged saddles that lead to the products, and those were at most 0.5 eV lower.", "As a test of the program alone, VASP made r²SCAN+rVV10 single points on the same structures for 1099 steps of smaller fragments without spin. Its barriers differed from our DFT code's by a mean 0.004 eV (0.6% of their mean size), and by at most 0.03."], "outcome": "The top is a saddle that was converged on DFT's forces, with a negative curvature along its mode. DFT relaxations from its two sides gave the structures before and after it. Those could stop at 0.05 eV/Å, so either may be a shelf and no true minimum. It's the highest point of a path of several stages, not all of which DFT followed.", "top_above_the_reactants_eV": {"rev-vdW-DF2": 0.72, "r²SCAN+rVV10": 0.77, "optB88-vdW": 0.77, "RPBE": 0.65, "range": "0.12 eV, 16% of their mean size (0.05 eV without RPBE)"}, "reaction_energy_eV": {"rev-vdW-DF2": 0.02, "r²SCAN+rVV10": 0.06, "optB88-vdW": 0.05, "RPBE": -0.35, "range": "0.41 eV, 342% of their mean size (0.04 eV without RPBE)", "signs": "differ, but only by RPBE's"}, "rates": {"about": "By transition-state theory, at kT/h over the highest in free energy of the top and the two sides, with no tunnelling, diffusion or count of equivalent paths. Where two fragments meet, a constant is per site, and is to be multiplied by both coverages. The adsorbate's atoms vibrate harmonically on a rigid slab, with imaginary modes and those under 50 cm⁻¹ raised to that, which understates the entropy of what is loosely bound.", "°C": [200, 300, 400], "forward": {"rev-vdW-DF2_zero_point_change_to_the_top_eV": -0.02, "rev-vdW-DF2_prefactor_over_the_top_at_300_°C_per_s": "1.2e+13", "log10_rate_constant_per_s": {"rev-vdW-DF2": [5.5, 6.9, 7.8], "r²SCAN+rVV10": [5.0, 6.5, 7.5], "optB88-vdW": [5.0, 6.4, 7.5], "RPBE": [6.3, 7.5, 8.4], "range": [1.3, 1.1, 0.9], "range_without_RPBE": [0.5, 0.5, 0.3]}}, "backward": {"rev-vdW-DF2_zero_point_change_to_the_top_eV": -0.18, "rev-vdW-DF2_prefactor_over_the_top_at_300_°C_per_s": "5.5e+11", "log10_rate_constant_per_s": {"rev-vdW-DF2": [6.2, 7.2, 7.9], "r²SCAN+rVV10": [6.1, 7.1, 7.8], "optB88-vdW": [6.0, 7.0, 7.7], "RPBE": [3.0, 4.6, 5.7], "range": [3.2, 2.6, 2.2], "range_without_RPBE": [0.2, 0.2, 0.2]}}}, "in_rev-vdW-DF2": {"apart": {"Sc(C2H5)Br2*": "Sc to 3 Al and 1 Sc; Br to 1 Sc (×2); C to 1 Sc; H to 1 Sc", "H*": "H to 2 Al and 1 Sc", "ScBr2*": "Sc to 3 Al and 2 Sc; Br to 1 Sc (×2)", "C2H6*": "no bond to the slab"}, "along_the_path": {"before": {"eV_against_the_top_on_the_structures_mesh": -0.35, "parting_Sc1–C4_Å": 2.24, "forming_C4–H11_Å": 2.41, "bonded": "Sc to 3 Al and 1 Sc; Br to 1 Sc (×2); C to 1 Sc; H to 1 Al and 1 Sc"}, "top": {"eV_against_the_top_on_the_structures_mesh": 0.0, "parting_Sc1–C4_Å": 2.32, "forming_C4–H11_Å": 1.64, "bonded": "Sc to 3 Al; Br to 1 Sc (×2); H to 1 Al and 1 Sc"}, "after": {"eV_against_the_top_on_the_structures_mesh": -0.84, "parting_Sc1–C4_Å": 2.94, "forming_C4–H11_Å": 1.11, "bonded": "Sc to 3 Al; Br to 1 Sc (×2)"}}, "at_the_top": {"bonds_to_the_slab_Å": {"Sc1–Al(s)": [2.84, 2.89, 2.89], "Br2–Sc(s)": [2.8], "Br3–Sc(s)": [2.74], "H11–Al(s)": [1.95], "H11–Sc(s)": [2.27]}, "own_bonds_Å": {"Sc1–Br2": 2.64, "Sc1–Br3": 2.71, "Sc1–C4": 2.32, "Sc1–C7": 2.59, "C4–C7": 1.53, "Sc1–H11": 1.98}, "bader_charge_e": -0.7, "bader_charges_e": {"Sc1": 1.51, "Br2": -0.69, "Br3": -0.7, "C4": -0.29, "C7": -0.04}, "work_function_eV": {"clean": 4.43, "with_it": 4.13}, "d_band_centre_of_the_bonded_atoms_when_clean_eV": 1.95, "largest_move_of_a_slab_atom_Å": 0.26, "wavenumbers_cm-1": "835i 31 34 44 63 77 90 96 108 140 156 181 198 225 268 386 516 742 903 926 969 1116 1186 1309 1361 1373 1407 1468 2821 2894 2930 2970 2984", "structure_Å": "Sc1 0.00 0.00 2.07; Br2 -2.21 1.27 2.76; Br3 -0.27 -2.62 2.70; C4 1.67 1.38 2.89; H5 1.14 2.24 3.33; H6 2.66 1.75 2.56; C7 1.85 0.23 3.88; H8 2.43 -0.60 3.44; H9 0.89 -0.21 4.24; H10 2.35 0.54 4.80; H11 1.06 1.52 1.37; Al(s) -0.04 1.66 -0.23; Al(s) 1.50 -0.94 -0.21; Al(s) -1.46 -0.85 -0.28; Sc(s) -2.88 1.59 0.06; Sc(s) -0.05 -3.35 0.06; Sc(s) 2.80 1.59 -0.09"}}, "run_times": ["a search for a fragment's poses with the learned potential PET-MAD (74 atoms): 494 s on 16 vCPUs (AMD EPYC).", "a search for a step's saddles with the learned potential PET-MAD (75 atoms): 1,258 s on 16 vCPUs (AMD EPYC).", "rev-vdW-DF2 search for a saddle and its ends in our DFT code, with the learned potential PET-MAD choosing the steps, 2 runs (75 atoms): 314 to 630 s each on 16 vCPUs (AMD EPYC).", "rev-vdW-DF2 relaxation of a slab in our DFT code (64 atoms): 17 s on 16 vCPUs (AMD EPYC).", "rev-vdW-DF2 single point on a slab in our DFT code, with a search for lower electronic states, 3 runs (64 to 75 atoms): 14 to 409 s each on 16 vCPUs (AMD EPYC, Intel Xeon).", "r²SCAN+rVV10 single point on a slab in our DFT code, with a search for lower electronic states, 2 runs (64 to 75 atoms): 59 to 82 s each on 16 vCPUs (AMD EPYC).", "optB88-vdW single point on a slab in our DFT code, with a search for lower electronic states, 2 runs (64 to 75 atoms): 23 to 42 s each on 16 vCPUs (AMD EPYC).", "RPBE single point on a slab in our DFT code, with a search for lower electronic states, 2 runs (64 to 75 atoms): 12 to 34 s each on 16 vCPUs (AMD EPYC, Intel Xeon).", "searches for saddles and their ends with a learned potential, and not DFT (75 atoms): 25 s on one shared H100.", "rev-vdW-DF2 force constants of an adsorbate by finite differences in our DFT code, 2 runs (75 atoms): 283 to 1,099 s each on 16 vCPUs (AMD EPYC, Intel Xeon)."]}